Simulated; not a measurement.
{"formula": "HgNbI6", "space_group": "C2/m", "property": "electric field gradients and quadrupole couplings", "method": {"name": "r²SCAN+rVV10", "program": "dft", "known_error": "These runs use the DFT code's usual PAW data, as the ground state did."}, "notes": ["The gradients are for atoms at rest. Vzz is the tensor's principal value of largest size. A coupling is the size of eQVzz/h, for the isotope's tabulated quadrupole moment Q (Stone, IAEA, INDC(NDS)-0833, 2021). A site's number counts its element's sites in the structure's order.", "Spin–orbit coupling is left out, which can move the gradients at and beside Hg and I. In our tests it moved some heavy elements' by next to nothing, and Bi's in Bi₂Se₃ by over half.", "We haven't compared a gradient at Hg with measurement, so the known error doesn't cover it.", "The gradients are those of the magnetic state, whose order, uneven filling of the orbitals or slight distortion can give a site a gradient or an asymmetry that the structure's symmetry forbids. Where it makes a site's atoms differ, the largest is given. An NQR line leaves out the hyperfine field of that order, which would split it.", "The remaining notes are on the crystal's structure and ground state.", "Without a U, the gap in r²SCAN+rVV10 of a compound with moments on an open d shell can be several times too narrow.", "r²SCAN+rVV10 can choose the wrong magnetic order, or give one to a crystal that really has none."], "values": {"sites": {"Hg": {"Vzz_1e21_V_per_m2": 31.9, "asymmetry": 0.02, "Vzz_axis": "at 90° to its shortest bond (to I)", "isotope": "201Hg", "quadrupole_coupling_size_MHz": 298, "highest_NQR_line_MHz": 149}, "Nb": {"Vzz_1e21_V_per_m2": 5.29, "asymmetry": 0.13, "isotope": "93Nb", "quadrupole_coupling_size_MHz": 40.9, "highest_NQR_line_MHz": 6.81}, "I1": {"Vzz_1e21_V_per_m2": 29.7, "asymmetry": 0.07, "isotope": "127I", "quadrupole_coupling_size_MHz": 494, "highest_NQR_line_MHz": 148}, "I2": {"Vzz_1e21_V_per_m2": -35.2, "asymmetry": 0.46, "isotope": "127I", "quadrupole_coupling_size_MHz": 585, "highest_NQR_line_MHz": 169}}}, "structure": {"cell": {"a": 7.383, "b": 12.142, "c": 7.338, "beta": 111.47}, "sites": [["Hg", "2a", 0, 0, 0], ["Nb", "2d", 0, 0.5, 0.5], ["I", "4i", 0.2731, 0, 0.7221], ["I", "8j", 0.2378, 0.3355, 0.7425]], "relaxed_in": "r²SCAN+rVV10", "starting_structure": "a calculated one from the Alexandria database"}, "ground_state": {"method": "r²SCAN+rVV10", "program": "dft", "energy_above_hull_meV_per_atom": 43, "magnetic_order": "antiferromagnetic"}, "run_times": {"this_property": ["r²SCAN+rVV10 single point with electric field gradients (16 atoms, 80 k-points, spin-polarised): 1.9 min on 16 vCPUs (Intel Xeon)."]}}